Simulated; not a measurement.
{"formula": "Ga2TaNb2S6", "space_group": "R32", "property": "optical response and colour of a metal", "method": {"name": "r²SCAN+rVV10", "program": "dft", "known_error": "In our tests on 21 metals, its reflectance near 633 nm missed the measured one by 4 percentage points in the median, but by 19 to 28 in copper, TiN and AuAl₂, and in an earlier test by 38 in VN."}, "notes": ["The spectrum is that of independent particles, without local fields or spin–orbit coupling. The free electrons' damping isn't calculated, but taken as 0.1 eV. The transitions between bands are smeared by 0.1 eV, and their lifetimes, which would smooth peaks and dips, are left out.", "A reflectance is a flat surface's at normal incidence, and the colour is that of its mirror reflection in daylight. They and ε are means over polarisations. The film is free-standing and has that mean ε, and the sunlight is AM1.5G. The sphere is far smaller than the wavelength, and a value for a range is a mean over photon energy.", "Local fields would change ε most for light polarised perpendicular to its layers.", "The lowest plasmon is taken as the first energy at which ε₁ rises through zero with an ε₂ under 2, or under 5 if that zero is sharp. The strongest peak of energy loss can lie far higher. Over 8 eV ε₁ often grazes zero, so the plasmon can be many eV wide, and another zero could have counted. Its energy hasn't been tested against measurement."], "structure": {"cell": {"a": 5.774, "c": 23.482}, "sites": [["Ga", "6c", 0, 0, 0.1431], ["Ta", "3a", 0, 0, 0], ["Nb", "6c", 0, 0, 0.3333], ["S", "18f", 0.0003, 0.3327, 0.0665]], "relaxed_in": "r²SCAN+rVV10", "starting_structure": "a calculated one, made by putting other elements into a structure from the Materials Project or the Crystallography Open Database and relaxing it with the learned potential PET-OMat"}, "values": {"unscreened_plasma_energy_of_free_electrons_eV": 2.24, "least_unscreened_plasma_energy_over_polarisations_eV": 0.4, "polarisation_of_plasmon_and_onset": "across c", "lowest_plasmon_eV": 20.29, "interband_onset_eV": null, "reflectance_percent": {"450 nm": 40, "550 nm": 38, "633 nm": 37, "650 nm": 36}, "permittivity_at_633_nm": {"ε1": 16, "ε2": 5.4}, "interband_ε2": {"0.5 eV": 4.8, "0.75 eV": 5.5, "1 eV": 1.9, "1.25 eV": 0.4, "1.5 eV": 0.17, "2 eV": 6.1, "3 eV": 12, "5 eV": 14}, "colour_CIELAB": {"L*": 68, "a*": 1, "b*": -2, "C*": 2}, "sunlight_absorbed_by_an_opaque_piece_percent": 66, "daylight_through_a_10_nm_film_percent": 39, "width_of_hyperbolic_range_eV": 0.39, "absorption_of_a_small_sphere_in_water_um2_per_um3": {"400 to 700 nm": 7.4, "700 to 1350 nm": 1.3}, "mean_interband_ε2_from_800_to_2500_nm": 2.3}, "ground_state": {"method": "r²SCAN+rVV10", "program": "dft", "energy_above_hull_meV_per_atom": 81, "magnetic_order": "none"}, "notes_on_the_results": {"notes": ["The free electrons' plasma energy is 2.24 eV (2.7 across c and 0.4 along c). The plasmon is given for light polarised across c, where the crystal conducts best. That polarisation's ε₁ first rises through zero at 0.79 eV, but with an ε₂ of 2.9 that is too damped to count as a plasmon. With such a loss a zero counts only if its width is under a fifth of its energy, and this one's width is 0.20 eV, which depends on the assumed damping. The lowest zero that is sharp, or has little loss, is the plasmon at 20.29 eV.", "Up to 8 eV, the mean ε₂ of the transitions between bands has local peaks of 6.5 at 0.8 eV, 12 at 2.9 eV, 10 at 3.7 eV and 14 at 4.9 eV. For light polarised across c, the ε₂ of the transitions between bands is already over 1 at 0.3 eV, the lowest energy that is looked at, so no onset is given. But it falls under 1 higher up. Counting only energies below 5 eV, it stays there longest from 0.96 eV, and that stretch ends at 1.66 eV. A clear window, in which it stays under 1 just above the plasmon, is looked for only where the plasmon lies under 5 eV.", "At 633 nm, depending on the polarisation, it reflects 40% across c and 32% along c, a contrast of 7 points by the unrounded values.", "Between 0.5 and 5 eV, a small sphere of it in water absorbs with its most prominent peak at 0.71 eV, where its cross-section for each volume is 15 μm² per μm³ and ε is −3.0 + 3.4i for the polarisation that absorbs most. By 5 eV that cross-section has risen further, to 31. The sphere's plasmon needs ε₁ near −3.5 and a small ε₂.", "From 0.3 eV, the lowest energy that is looked at, to 0.69 eV the crystal is hyperbolic: ε₁ is negative for one polarisation and positive for another, and in both larger in size than ε₂. The loss matters least at 0.37 eV, where ε is −39 + 15i across c and 20 + 4.7i along c. Its upper end is set by the negative ε₁, and just beyond it ε is −3.4 + 3.5i across c."]}, "run_times": {"this_property": ["r²SCAN+rVV10 single point with independent-particle optics (11 atoms, 320 k-points, 131 bands, k·p interpolation between the k-points): 86 s on 4 vCPUs (AMD EPYC)."]}}